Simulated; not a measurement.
{"fragment": "CH3CH2I", "formula": "C2H5I", "covered_by": "I*, 6 in the cell, or 5.3 a nm²", "face": "Mo(110)", "about": "Part of a network of reactions for the thermal atomic layer deposition of Mo on itself. The slab was cut from the crystal at rev-vdW-DF2's lattice (a = 3.149 Å), and is 6.7 Å thick, with its lowest 50% of atoms held. In rev-vdW-DF2's tests of this slab with Cl, CO and an adatom, a finer k-mesh than the energies' moved an energy of adsorption by up to 0.03 eV (1.5%), a wider cell (where the site was the same) by 0.02 eV (0.8%), and more held layers by 0.02 eV (0.9%), where the percentages are of those energies' mean size. ", "method": "Plane-wave PAW DFT in our DFT code. rev-vdW-DF2 made the structures and vibrations, from starts that learned potentials proposed, and r²SCAN+rVV10, optB88-vdW and RPBE are single points on those structures. optB88-vdW is close kin to rev-vdW-DF2, so their agreement shows little. RPBE has no dispersion, so it binds large fragments too weakly, to the slab and to each other. A star marks what is adsorbed. Energies are electronic, with no zero-point energy unless they say so. PET-MAD ran with D3 dispersion. The slab is Mo64, with its lowest 32 atoms held, in a cell of 1.12 nm² by 27.5 Å, with a dipole correction. Its k-mesh is 2×2 shifted for structures and 3×3 for energies, which are extrapolated from a Gaussian smearing of 0.2 eV. Each energy had a search for lower electronic states. rev-vdW-DF2's also tested for a magnet, and the other methods have spin only where it found one. In a bond or a structure the slab's atoms are marked (s) and the layer's (l), and z is from the slab's highest atom under the layer alone. Atoms count as bonded within 1.22 times the sum of their covalent radii plus 0.1 Å, and hollows of different stacking aren't told apart. Wavenumbers are with the slab held still, so by the reduced mass the stretch of a bond to one of its atoms is too low, by up to about half where that atom is much the lighter. The layer is held still too, so the stretch of a heavy atom's bond to one of its light atoms can be several times too low. The layer's copies are spectators, and whatever the equation names is added to them. Every structure has that same count, which stay whole on the slab but are arranged anew, and its energy is taken against the layer alone, as its own search arranged it, which needn't be the lowest way. What is added can squeeze the spectators into the rest of a small cell, which can cost more than on a wide face at this coverage. Only a metal atom that is added, bare or in a complex, may bond to spectators, and not if one of its ligands is their like. Any other bond to one counts as another species, and so as another step. Whether such a layer would form, or last at a process's temperature, isn't tested here.", "the_layer_alone_in_rev-vdW-DF2": {"copies_by_their_bonds": {"I to 3 Mo": 6}}, "known_errors": ["Against 9 binding energies of H, O and small molecules on Ru, Rh and Ir, derived from measurements, the mean absolute error was 0.33 eV (29% of the mean size) in rev-vdW-DF2, 0.49 (43%) in r²SCAN+rVV10, 0.33 (29%) in optB88-vdW and 0.29 (25%) in RPBE. In rev-vdW-DF2, all of them were too strong. RPBE's error is mostly that of NH₃ and two alkanes, which it binds too weakly or not at all. In rev-vdW-DF2, 7 differences between them of over 0.2 eV (0.61 on average) were 25% off, and 100% had the right sign. So rev-vdW-DF2 missed our pass mark (0.2 eV and 25%, with differences under 50% off and 85% right in sign). Trends between faces are barely tested. No measured case had a halogen, a precursor or a large ligand, or was on Mo or a compound.", "That check is of clean faces. Among spectators only two values were checked, water's binding among O on Ru and CO's barrier to burning among O on Rh (with 0.44 of a layer, against the measured 0.5), and the mean absolute error was 0.18 eV (20% of the mean size) in rev-vdW-DF2, 0.33 (37%) in r²SCAN+rVV10, 0.18 (21%) in optB88-vdW and 0.27 (30%) in RPBE. These are too few for a pass.", "A lower arrangement may exist. A fragment that is no step's reactant has seldom had such a start.", "Of 161 random states and tops on covered faces, a search twice as long from another seed found one lower by over 0.1 eV for 29 (18%), by 1.12 eV at most, and only a higher one for 25. It found one for 1 of the 2 that had none.", "In 14 random cases with no spin in the narrower cells, VASP's r²SCAN+rVV10 gave the saddles' heights over their two ends within 0.008 eV of this program's on average (1.0% of their mean size), and 0.04 eV at worst."], "search": "The learned potential PET-MAD relaxed 72 starts, and then 32 changes to the lowest. Another learned potential relaxed the lowest again. DFT relaxed 5 of the proposed structures.", "reaction": "CH3CH2I(g) → CH3CH2I*", "its_energy_eV": {"covered": {"rev-vdW-DF2": -0.77, "r²SCAN+rVV10": -0.9, "optB88-vdW": -0.77, "RPBE": 0.31, "range": "1.21 eV, 176% of their mean size (0.13 eV without RPBE)", "signs": "differ, but only by RPBE's"}, "clean": {"rev-vdW-DF2": -1.41, "r²SCAN+rVV10": -1.55, "optB88-vdW": -1.41, "RPBE": -0.56}}, "rise_from_the_clean_face_eV": {"rev-vdW-DF2": 0.64, "r²SCAN+rVV10": 0.65, "optB88-vdW": 0.64, "RPBE": 0.87, "range": "0.23 eV, 33% of their mean size (0.01 eV without RPBE)", "signs": "agree"}, "in_rev-vdW-DF2": {"bonded": "I to 1 Mo", "bonded_on_the_clean_face": "I to 2 Mo", "bonds_to_the_slab_Å": {"I8–Mo(s)": [2.79]}, "own_bonds_Å": {"C1–H2": 1.1, "C1–H3": 1.1, "C1–H4": 1.1, "C1–C5": 1.51, "C5–H6": 1.1, "C5–H7": 1.09, "C5–I8": 2.24}, "bader_charge_e": -0.02, "bader_charges_e": {"C1": 0.04, "H2": 0.01, "H3": 0.01, "H4": 0.0, "C5": -0.14, "H6": 0.03, "H7": 0.04, "I8": -0.01}, "work_function_eV": {"the_layer_alone": 4.17, "with_it": 3.68}, "wavenumbers_cm-1": "45 53 65 74 91 118 228 238 415 713 919 930 1029 1139 1203 1359 1412 1432 1441 2928 2984 2999 3012 3068", "to_the_nearest_spectators_Å": ["H7–I(l) 2.96", "I8–I(l) 3.85", "I8–I(l) 3.92"], "structure_Å": "C1 0.00 0.00 5.34; H2 -1.03 0.22 5.04; H3 0.33 0.80 6.02; H4 0.00 -0.94 5.91; C5 0.93 -0.06 4.15; H6 1.96 -0.33 4.40; H7 0.90 0.83 3.51; I8 0.27 -1.69 2.75; Mo(s) 0.47 -1.27 0.01; I(l) 2.36 3.12 2.34; I(l) 2.74 -4.59 2.24; I(l) -3.56 -2.36 2.25"}, "run_times": ["a search for a fragment's layers with the learned potential PET-MAD (74 atoms): 528 s on 16 vCPUs (AMD EPYC).", "anneals by molecular dynamics, and relaxations with a learned potential, and not DFT (70 atoms): 91 s on one shared H100.", "relaxations with a learned potential, and not DFT, 2 runs (70 to 78 atoms): 1 to 2 s each on one shared H100.", "rev-vdW-DF2 relaxation of a slab in our DFT code, 9 runs (70 to 78 atoms): 46 to 917 s each on 16 vCPUs (AMD EPYC, Intel Xeon).", "rev-vdW-DF2 single point on a slab in our DFT code, with a search for lower electronic states, 4 runs (70 to 78 atoms): 26 to 381 s each on 16 vCPUs (AMD EPYC, Intel Xeon).", "a search for a fragment's poses with the learned potential PET-MAD (72 atoms): 280 s on 16 vCPUs (AMD EPYC).", "a search for a fragment's poses among spectators with the learned potential PET-MAD (78 atoms): 187 s on 16 vCPUs (AMD EPYC).", "r²SCAN+rVV10 single point on a slab in our DFT code, with a search for lower electronic states, 2 runs (70 to 78 atoms): 209 to 235 s each on 16 vCPUs (AMD EPYC).", "optB88-vdW single point on a slab in our DFT code, with a search for lower electronic states, 2 runs (70 to 78 atoms): 52 to 98 s each on 16 vCPUs (AMD EPYC).", "RPBE single point on a slab in our DFT code, with a search for lower electronic states, 2 runs (70 to 78 atoms): 54 to 98 s each on 16 vCPUs (AMD EPYC, Intel Xeon).", "rev-vdW-DF2 force constants of an adsorbate by finite differences in our DFT code, 2 runs (78 atoms): 602 to 1,164 s each on 16 vCPUs (Intel Xeon)."]}